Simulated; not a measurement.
{"formula": "LiVO2F2", "space_group": "P2_1/c", "property": "refractive index and optical absorption", "method": {"name": "r²SCAN by independent particles, moved to HSE06's gap, without excitons, local fields, phonons or spin–orbit coupling", "program": "dft", "known_error": "In our tests on 54 crystals with direct gaps over 1.2 eV, it missed the refractive index measured below the gap by 3% on average, while Abbe numbers were about a quarter too high, and absorption near the edge was often only half the measured."}, "notes": ["The onsets share the error of HSE06's gap. In our tests on 25 oxides of early transition metals to which it gave 2 to 4 eV, HSE06 missed the measured gap, mostly an edge of absorption, by 0.4 eV on average, and was usually too wide.", "Coordinates of k are in the reciprocal axes of the conventional cell.", "The remaining notes are on the crystal's structure and ground state.", "In a chromate or an alkali metal's vanadate, the gap in r²SCAN can be too wide, as four were by 15 to 23% in our tests."], "caution": "The crystal's structure or ground state is in some doubt; see the notes after the results.", "structure": {"cell": {"a": 7.137, "b": 4.797, "c": 7.446, "beta": 103.97}, "sites": [["Li", "4e", 0.1476, 0.2541, 0.3416], ["V", "4e", 0.338, 0.7311, 0.1556], ["O", "4e", 0.3166, 0.606, 0.951], ["O", "4e", 0.4512, 0.0728, 0.8009], ["F", "4e", 0.1011, 0.5871, 0.1969], ["F", "4e", 0.1906, 0.0538, 0.0965]], "relaxed_in": "r²SCAN", "starting_structure": "a calculated one from the Materials Project"}, "values": {"refractive_index_at_long_wavelengths": 2.04, "electronic_permittivity": 4.17, "refractive_index_at_589_nm": 2.13, "refractive_index_at_589_nm_by_polarisation": {"at 24° from a": 1.99, "along b": 2.15, "at 38° from c": 2.24}, "birefringence_at_long_wavelengths": 0.216, "birefringence_at_589_nm": 0.253, "abbe_number": 16, "onset_of_direct_absorption_at_1_per_μm_eV": 3.82, "onset_above_band_gap_eV": 0.09, "onset_of_direct_absorption_at_10_per_μm_eV": 3.83, "direct_absorption_at_589_nm_per_μm": 0, "efficiency_of_an_ideal_solar_cell_0.5_μm_thick_by_direct_absorption_percent": 0.2}, "ground_state": {"method": "r²SCAN", "program": "dft", "energy_above_hull_meV_per_atom": 12, "magnetic_order": "none"}, "notes_on_the_results": {"notes": ["Every transition is moved up by 1.11 eV, which makes the least direct gap 3.82 eV, as in HSE06. The band gap in HSE06 is 3.73 eV, and without phonons nothing is absorbed between the two.", "The transition across r²SCAN's least direct gap, at the zone-boundary point k = (0.5, 0, 0), is weak: its Kane energy 2|p|²/m is 0.56 eV, as a mean over polarisations. The first transition at that point whose mean Kane energy is 1 eV or more lies 1.47 eV higher. But absorption is strong just above that gap, so the transition across the least direct gap doesn't describe the edge.", "Some polarisation reaches 1 per μm at 3.82 eV, and at 4.18 eV all of them do, a spread of 0.37 eV. The first polarisation lies along b and the last at 37° from a, 90° apart.", "Up to 11 eV, the mean ε₂, smoothed by 0.1 eV, has peaks of 2.8 at 4.0 eV, 7.6 at 5.3 eV and 4.6 at 8.8 eV.", "The remaining notes are on the crystal's structure and ground state.", "The crystal lies 12 meV per atom above another structure of this formula, one from our own calculations in space group Pc."]}, "run_times": {"this_property": ["HSE06 single point with band energies (24 atoms, 50 k-points, bands at 7 k-points): 35 s on 16 vCPUs (Intel Xeon).", "r²SCAN single point with independent-particle optics (24 atoms, 60 k-points, 30-point k-mesh for the optics, 164 bands, k·p interpolation between the k-points): 2.1 min on 4 vCPUs (Intel Xeon).", "r²SCAN single point with independent-particle optics (24 atoms, 60 k-points, 1 k-point for the optics, 55 empty bands): 41 s on 4 vCPUs (Intel Xeon).", "Together these used 20 vCPU-minutes."]}}